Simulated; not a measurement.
{"formula": "Sr2Cu3Si", "space_group": "Pmm2", "property": "Bader charges", "method": {"name": "r²SCAN, with Bader's analysis of the density", "program": "our DFT code", "known_error": "In our tests on over 100 crystals, our DFT code's and VASP's mean charges of an element differed by 0.01 e in the median, and by about 0.3 e at most, in perchlorates, where our DFT code's match a calculation with all the electrons."}, "notes": ["Sites are numbered by element in the order of the structure's list, and are given only where an element's atoms differ by 0.05 e or more.", "A Bader charge is not an oxidation state: in a salt it's usually smaller, and in an alloy it also counts how the atoms share the space.", "Our own script averages the atoms' charges, and gives any maximum of the density on a bond between two like atoms of a non-metal or metalloid to those atoms.", "Electrons between the atoms, as in an electride, count as an atom's unless the density has a maximum there."], "structure": {"cell": {"a": 4.226, "b": 4.521, "c": 7.076}, "sites": [["Sr", "1a", 0, 0, 0], ["Sr", "1c", 0.5, 0, 0.4952], ["Cu", "1b", 0, 0.5, 0.3146], ["Cu", "1b", 0, 0.5, 0.6629], ["Cu", "1d", 0.5, 0.5, 0.8403], ["Si", "1d", 0.5, 0.5, 0.1723]], "relaxed_in": "r²SCAN", "starting_structure": "a calculated one from the Alexandria database"}, "values": {"mean_charges_e": {"Sr": 1.36, "Cu": -0.64, "Si": -0.8}, "charges_of_unlike_sites_e": {"Cu1": -0.6, "Cu2": -0.67, "Cu3": -0.65}, "mean_basin_volumes_Å3": {"Sr": 20.0, "Cu": 23.0, "Si": 26.1}}, "ground_state": {"method": "r²SCAN", "program": "our DFT code", "energy_above_hull_meV_per_atom": 79, "magnetic_order": "none"}, "run_times": {"this_property": ["Our DFT code, r²SCAN single point with Bader charges (6 atoms, 640 k-points): 35 s on 4 vCPUs (AMD EPYC)."]}}